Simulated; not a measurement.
{"formula": "C6H10CdN4O8S2", "space_group": "P2_1/c", "property": "Bader charges", "method": {"name": "r²SCAN+rVV10, with Bader's analysis of the density", "program": "our DFT code", "known_error": "In our tests on over 100 crystals, our DFT code's and VASP's mean charges of an element differed by 0.01 e in the median, and by about 0.3 e at most, in perchlorates, where our DFT code's match a calculation with all the electrons."}, "notes": ["Sites are numbered by element in the order of the structure's list, and are given only where an element's atoms differ by 0.05 e or more.", "A Bader charge is not an oxidation state: in a salt it's usually smaller, and in an alloy it also counts how the atoms share the space.", "Our own script averages the atoms' charges, and gives any maximum of the density on a bond between two like atoms of a non-metal or metalloid to those atoms.", "The remaining notes are on the crystal's structure and ground state.", "The gap in r²SCAN+rVV10 is typically 20 to 30% too narrow, by our tests."], "structure": {"cell": {"a": 8.684, "b": 10.02, "c": 7.388, "beta": 99.04}, "sites": [["Cd", "2a", 0, 0, 0], ["C", "4e", 0.1189, 0.1943, 0.5798], ["C", "4e", 0.2526, 0.1151, 0.621], ["C", "4e", 0.3773, 0.2005, 0.613], ["O", "4e", 0.1042, 0.5733, 0.2475], ["O", "4e", 0.2142, 0.605, 0.6671], ["O", "4e", 0.2793, 0.6374, 0.0399], ["O", "4e", 0.3866, 0.5601, 0.3458], ["N", "4e", 0.1589, 0.1811, 0.0475], ["N", "4e", 0.3159, 0.1795, 0.0689], ["H", "4e", -0.0018, 0.1672, 0.5733], ["H", "4e", 0.2283, 0.6153, 0.8002], ["H", "4e", 0.244, 0.6894, 0.6165], ["H", "4e", 0.374, 0.0929, 0.0537], ["H", "4e", 0.5015, 0.1842, 0.6354], ["S", "4e", 0.2585, 0.5499, 0.1947]], "relaxed_in": "r²SCAN+rVV10", "starting_structure": "a measured one from the Crystallography Open Database"}, "values": {"mean_charges_e": {"Cd": 1.41, "C": 0.29, "O": -1.37, "N": -0.82, "H": 0.42, "S": 3.43}, "charges_of_unlike_sites_e": {"C1": 0.55, "C2": -0.19, "C3": 0.5, "O1": -1.41, "O2": -1.25, "O3": -1.41, "O4": -1.4, "N1": -0.79, "N2": -0.86, "H1": 0.14, "H2": 0.64, "H3": 0.63, "H4": 0.54, "H5": 0.17}, "mean_basin_volumes_Å3": {"Cd": 14.8, "C": 10.6, "O": 17.4, "N": 12.8, "H": 3.4, "S": 5.0}}, "ground_state": {"method": "r²SCAN+rVV10", "program": "our DFT code", "energy_above_hull_meV_per_atom": 211, "magnetic_order": "none"}, "run_times": {"this_property": ["Our DFT code, r²SCAN+rVV10 single point with Bader charges (62 atoms, 60 k-points): 37 s on 16 vCPUs (AMD EPYC)."]}}